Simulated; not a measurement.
{"formula": "CaLaFeTaO6", "space_group": "Pc", "property": "electric field gradients and quadrupole couplings", "method": {"name": "r²SCAN+U (U = 2.5 eV on Fe)", "program": "dft", "known_error": "In our tests on 74 crystals, none a known magnet or with a U, 83 quadrupole couplings lay typically 10% from the measured ones, but small ones can be far off, and in four salts with nearly degenerate d orbitals Fe's Mössbauer splittings were mostly 1.6 to 3 times too large."}, "notes": ["The gradients are for atoms at rest. Vzz is the tensor's principal value of largest size. A coupling is the size of eQVzz/h, for the isotope's tabulated quadrupole moment Q (Stone, IAEA, INDC(NDS)-0833, 2021). A site's number counts its element's sites in the structure's order.", "Spin–orbit coupling is left out, which can move the gradients at and beside Ta. In our tests it moved some heavy elements' by next to nothing, and Bi's in Bi₂Se₃ by over half.", "The gradients are those of the magnetic state, whose order, uneven filling of the orbitals or slight distortion can give a site a gradient or an asymmetry that the structure's symmetry forbids. Where it makes a site's atoms differ, the largest is given. An NQR line leaves out the hyperfine field of that order, which would split it.", "The remaining notes are on the crystal's structure and ground state.", "In our tests on oxides, the gap in r²SCAN with a U missed measured ones by 0.5 eV on average, and was about as often too wide as too narrow.", "r²SCAN+U can choose the wrong magnetic order, or give one to a crystal that really has none."], "caution": "Some of these results are doubtful; see the notes after them.", "structure": {"cell": {"a": 5.588, "b": 5.774, "c": 9.545, "beta": 125.11}, "sites": [["Ca", "2a", 0, 0.1927, 0], ["La", "2a", 0.469, 0.3012, 0.4962], ["Fe", "2a", 0.2345, 0.2504, 0.7487], ["Ta", "2a", 0.7323, 0.2462, 0.2466], ["O", "2a", 0.0659, 0.0559, 0.2953], ["O", "2a", 0.3962, 0.4349, 0.1995], ["O", "2a", 0.4934, 0.0354, 0.6987], ["O", "2a", 0.5884, 0.2763, 0.0026], ["O", "2a", 0.8873, 0.2175, 0.4938], ["O", "2a", 0.9688, 0.4657, 0.7997]], "relaxed_in": "r²SCAN+U (U = 2.5 eV on Fe)", "starting_structure": "a calculated one from the Materials Project"}, "values": {"sites": {"Ca": {"Vzz_1e21_V_per_m2": -2.19, "asymmetry": 0.24, "isotope": "43Ca", "quadrupole_coupling_size_MHz": 2.16, "highest_NQR_line_MHz": 0.46}, "La": {"Vzz_1e21_V_per_m2": -10.9, "asymmetry": 0.43, "Vzz_axis": "at 55° to its shortest bond (to O)", "isotope": "139La", "quadrupole_coupling_size_MHz": 54.1, "highest_NQR_line_MHz": 11.4}, "Fe": {"Vzz_1e21_V_per_m2": 17.2, "asymmetry": 0.16}, "Ta": {"Vzz_1e21_V_per_m2": -5.05, "asymmetry": 0.94, "isotope": "181Ta", "quadrupole_coupling_size_MHz": 387, "highest_NQR_line_MHz": 75.0}, "O1": {"Vzz_1e21_V_per_m2": -1.36, "asymmetry": 0.91, "isotope": "17O", "quadrupole_coupling_size_MHz": 0.843, "highest_NQR_line_MHz": 0.226}, "O2": {"Vzz_1e21_V_per_m2": -2.03, "asymmetry": 0.22, "isotope": "17O", "quadrupole_coupling_size_MHz": 1.25, "highest_NQR_line_MHz": 0.373}, "O3": {"Vzz_1e21_V_per_m2": -1.53, "asymmetry": 0.93, "isotope": "17O", "quadrupole_coupling_size_MHz": 0.948, "highest_NQR_line_MHz": 0.253}, "O4": {"Vzz_1e21_V_per_m2": 1.67, "asymmetry": 0.76, "isotope": "17O", "quadrupole_coupling_size_MHz": 1.03, "highest_NQR_line_MHz": 0.285}, "O5": {"Vzz_1e21_V_per_m2": 2.03, "asymmetry": 0.56, "isotope": "17O", "quadrupole_coupling_size_MHz": 1.26, "highest_NQR_line_MHz": 0.358}, "O6": {"Vzz_1e21_V_per_m2": -2.16, "asymmetry": 0.29, "isotope": "17O", "quadrupole_coupling_size_MHz": 1.34, "highest_NQR_line_MHz": 0.395}}}, "ground_state": {"method": "r²SCAN+U", "program": "dft", "energy_above_hull_meV_per_atom": 0, "magnetic_order": "antiferromagnetic"}, "notes_on_the_results": {"notes": ["Where the asymmetry is near 1, Vzz's sign and axis say little.", "The remaining notes are on the crystal's structure and ground state.", "The lowest calculated mixture of competing phases rests on the fitted energy of Fe, with which that metal's compounds are usually off by 0.1 eV for each of its atoms, and seldom by over 0.3. Alloys and other metal-rich compounds of Fe are left out in r²SCAN+U, and one of them might lower the mixture.", "The electrons with a U may settle in several states, and this is the lowest that a search found in this cell."]}, "run_times": {"this_property": ["r²SCAN+U single point with electric field gradients (40 atoms, 80 k-points, spin-polarised): 66 s on 16 vCPUs (AMD EPYC)."]}}